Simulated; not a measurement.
{"material": "amorphous Ge₁₃Te₈₇", "nominal_atomic_percent": {"Ge": 13.0, "Te": 87.0}, "how_its_cells_were_made": "A learned potential (a NEP) cooled 6 melts of about 100 atoms (starting temperature 1200 K) at 0.7 K/ps, under 0.3 GPa, and another, PET-MAD, annealed them. VASP, in r²SCAN+rVV10 without spin, then relaxed each glass's atoms and volume at 0 K. The melts were cooled under a load, which was chosen to bring six trial glasses near their measured densities. So fast a quench leaves more disorder than a real glass has, and the composition may really crystallise or unmix.", "cell": "Number 3 of 6. One cell's values scatter about the glass's.", "atoms_in_the_cell": {"Ge": 13, "Te": 87}, "structure": {"method": "A learned potential's quench, last relaxed in r²SCAN+rVV10 by our DFT code.", "cubic_cell_side_angstrom": 15.296, "positions_angstrom": {"Ge": [[9.32, 6.2, 12.28], [10.78, 1.46, 6.36], [13.06, 13.22, 5.35], [8.36, 11.37, 14.95], [3.13, 3.67, 0.68], [14.91, 5.36, 15.25], [3.46, 7.69, 1.01], [7.42, 0.51, 8.96], [4.86, 11.06, 2.0], [11.58, 5.23, 2.69], [4.1, 15.21, 11.56], [10.19, 13.18, 7.26], [6.19, 5.67, 11.21]], "Te": [[15.24, 8.68, 0.58], [0.32, 8.28, 11.05], [5.68, 1.26, 13.19], [1.69, 7.91, 6.35], [1.98, 4.04, 5.29], [13.38, 3.33, 2.91], [9.14, 14.78, 10.65], [1.35, 1.58, 8.01], [1.92, 1.79, 1.95], [10.57, 2.27, 8.94], [4.43, 7.33, 12.21], [8.88, 13.95, 14.88], [9.75, 13.83, 2.3], [11.6, 4.96, 12.48], [0.7, 14.53, 9.84], [13.86, 14.44, 3.08], [13.99, 2.72, 8.81], [9.35, 3.57, 4.94], [12.53, 10.88, 9.3], [0.15, 12.51, 11.99], [7.19, 13.29, 12.02], [2.41, 9.24, 14.51], [11.01, 5.87, 5.16], [7.5, 4.56, 13.2], [2.91, 12.68, 1.32], [9.69, 11.27, 8.94], [1.13, 5.43, 12.97], [8.98, 2.15, 0.73], [8.22, 6.8, 9.97], [9.44, 4.83, 1.17], [4.98, 3.76, 9.86], [7.86, 3.08, 8.83], [3.78, 9.01, 3.22], [6.5, 10.77, 11.06], [0.33, 10.62, 9.51], [8.33, 14.97, 6.55], [6.85, 11.79, 3.54], [12.48, 8.51, 4.27], [15.29, 14.2, 14.45], [3.72, 6.21, 5.37], [1.61, 12.56, 3.77], [14.83, 11.45, 6.1], [1.74, 5.72, 1.67], [10.25, 2.52, 12.68], [9.38, 10.44, 12.68], [5.78, 12.52, 6.01], [12.55, 12.4, 11.77], [2.63, 5.16, 9.15], [3.39, 12.79, 12.55], [4.72, 2.09, 5.38], [15.03, 10.31, 3.52], [6.21, 8.64, 7.67], [4.61, 14.82, 15.22], [13.6, 10.19, 14.12], [13.08, 8.27, 12.2], [9.94, 8.08, 14.0], [5.64, 6.56, 0.14], [11.65, 0.8, 2.6], [14.99, 2.53, 15.19], [8.43, 8.96, 6.11], [12.47, 14.61, 7.54], [14.52, 3.25, 12.51], [1.79, 1.19, 11.55], [7.77, 0.99, 2.99], [3.33, 3.56, 13.32], [15.11, 5.84, 5.84], [7.02, 5.1, 5.5], [3.41, 7.78, 9.63], [11.88, 11.99, 1.64], [3.9, 11.41, 10.18], [10.78, 11.99, 5.02], [9.73, 10.21, 1.55], [4.96, 14.96, 9.06], [13.23, 8.47, 7.25], [13.33, 3.1, 5.96], [12.58, 14.45, 14.4], [5.87, 10.5, 14.93], [12.37, 7.46, 1.57], [12.17, 6.51, 8.91], [5.51, 4.09, 1.55], [3.08, 15.25, 5.99], [12.44, 0.88, 12.1], [4.84, 1.0, 2.53], [4.2, 10.33, 6.59], [7.5, 7.31, 4.03], [14.62, 5.39, 9.6], [0.31, 1.04, 5.47]]}}, "density": {"method": "The volume that VASP's r²SCAN+rVV10 gave after the learned potential's quench.", "known_error": "It was about 4% under the measured density in 32 chalcogenide glasses and films.", "g_per_cm3": 5.59}, "thermal_conductivity": {"method": "Calculated by the harmonic theory of Allen and Feldman, in r²SCAN+rVV10 without spin, by our plane-wave PAW DFT code. That relaxed the cell's atoms again at its volume, to 0.003 eV/Å, and found its force constants by perturbation theory, at 300 eV and Γ. They were interpolated to 4×4×4 wavevectors. The long-ranged forces of the Born charges are left out in this cell, where the filled and empty levels at that k-point, which may be a defect's, lie within 0.5 eV, and the levels there are smeared by 0.05 eV. A mode's diffusivity sums its couplings to the others by the heat flux, and we gave that sum's delta function a Gaussian's standard deviation of 0.26 meV, which is four spacings of the lower half of the modes. The modes have Bose–Einstein statistics, and the structure is frozen at every temperature. Anharmonicity, the long free paths of sound waves, any electrons' heat and a film's interfaces are left out.", "known_error": "It usually reads low, and it failed its check on changes. For about 35 chalcogenide glasses and films at room temperature, it gave a median of about 0.75 of the measured value, and 0.6 to 1.15 for eight in ten. Most bulk selenides read about 0.7, as did Ge₂Sb₂Te₅, the best-measured film, while one laboratory's films and two Te-rich glasses mostly read high. It followed the changes among bulk Ge–Ga–Se glasses, but among like tellurides it did worse than assuming none. Other temperatures are unchecked, and many such glasses soften or crystallise below 600 K.", "cautions": ["Some of these results are doubtful; see the notes after them."], "at_300_k_w_per_m_k": 0.131, "along_x_y_and_z_at_300_k_w_per_m_k": [0.131, 0.139, 0.123], "by_temperature_w_per_m_k": {"100 K": 0.125, "150 K": 0.129, "200 K": 0.13, "250 K": 0.131, "300 K": 0.131, "400 K": 0.131, "500 K": 0.132, "600 K": 0.132}, "notes_on_the_results": {"cautions": ["In this cell, some interpolated modes away from Γ are imaginary, and are left out."]}}, "run_times": ["r²SCAN+rVV10 relaxation, perturbation theory and Allen–Feldman sums in our DFT code (100 atoms): 3,157 s on 16 vCPUs (AMD EPYC)."]}